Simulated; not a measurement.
{"formula": "CsRb2Au3Sb2", "space_group": "R-3m", "property": "phonon spectrum", "method": {"name": "harmonic phonons by finite displacements in r²SCAN+rVV10", "program": "The DFT code for the forces and phonopy 4.13 for the interpolation, with our own scripts for the force constants and sums", "known_error": "In our tests of r²SCAN on insulators without moments, the highest optical frequency at Γ, without any longitudinal shift, was typically 1.3% from the measured one (91 crystals) and the entropy at 298 K 1.2% (62), with nine in ten within about 6 and 4%, but one soft polar mode was 30% too low."}, "notes": ["The force constants are from frozen waves at 4 distinct wavevectors, on a superlattice that is at least 12 Å across.", "The LO–TO splitting is from Born charges and ε∞ found by perturbation theory with r²SCAN.", "The optical frequencies at Γ are without the shift of the longitudinal modes.", "The sums over the modes are given whether or not the crystal survives to each temperature, and leave out anharmonicity and thermal expansion.", "An instability between the calculated wavevectors could be missed, as could a weak one to a uniform strain.", "The Debye temperature is that of a Debye spectrum with the same mean frequency, and can lie far from the usual one, which rests on the sound waves.", "The dispersion's lines are in the reciprocal axes of the conventional cell, and run from Γ up to the wave that doubles the primitive cell. A point with * is interpolated, which is least sure for the lowest branches, and can make a real mode imaginary. At ζ = 0 the longitudinal modes have their shift for that direction.", "Wavevectors q are in the reciprocal axes of the conventional cell.", "The values leave out spin–orbit coupling.", "The remaining notes are on the crystal's structure and ground state.", "The gap in r²SCAN+rVV10 is typically 20 to 30% too narrow, by our tests."], "values": {"has_imaginary_modes": false, "highest_frequency_cm-1": 194, "optical_frequencies_at_gamma_cm-1": [28, 31, 31, 43, 46, 51, 51, 58, 58, 67, 67, 71, 81, 81, 96, 121, 121, 158, 158, 164, 189], "highest_longitudinal_frequency_at_gamma_cm-1": 194, "frequencies_at_zone_boundary_cm-1": {"q = (0, 1/2, 1)": [19, 21, 28, 31, 37, 38, 39, 41, 47, 48, 48, 50, 68, 71, 74, 75, 85, 96, 125, 134, 140, 157, 177, 184], "q = (1/2, 0, 1/2)": [20, 26, 28, 37, 38, 39, 39, 39, 43, 46, 50, 51, 66, 71, 74, 78, 81, 98, 124, 134, 141, 158, 179, 186], "q = (0, 0, 3/2)": [21, 21, 27, 31, 31, 41, 44, 44, 46, 48, 58, 58, 70, 70, 70, 81, 81, 96, 121, 121, 159, 159, 165, 194]}, "dispersion_cm-1": {"(ζ, 0, 0)": {"ζ = 0": [0, 0, 0, 28, 31, 32, 43, 46, 51, 54, 58, 58, 67, 67, 71, 81, 85, 96, 121, 121, 158, 164, 164, 189], "ζ = 3/8*": [18, 24, 27, 30, 33, 38, 40, 42, 47, 48, 50, 51, 68, 74, 75, 76, 81, 96, 124, 130, 146, 158, 177, 186], "ζ = 3/4*": [21, 21, 27, 31, 32, 34, 43, 45, 46, 48, 53, 53, 69, 72, 73, 80, 81, 97, 122, 126, 152, 158, 171, 190], "ζ = 9/8*": [17, 20, 26, 31, 31, 36, 45, 46, 47, 47, 56, 57, 68, 69, 72, 81, 81, 98, 122, 122, 157, 158, 166, 193], "ζ = 3/2": [19, 21, 28, 31, 37, 38, 39, 41, 47, 48, 48, 50, 68, 71, 74, 75, 85, 96, 125, 134, 140, 157, 177, 184]}, "(ζ, ζ, 0)": {"ζ = 0": [0, 0, 0, 28, 31, 32, 43, 46, 51, 54, 58, 58, 67, 67, 71, 81, 85, 96, 121, 121, 158, 164, 164, 189], "ζ = 1/6*": [15, 20, 26, 27, 33, 34, 40, 44, 49, 50, 50, 53, 68, 72, 76, 79, 80, 96, 124, 126, 150, 158, 175, 187], "ζ = 1/4*": [20, 25, 26, 28, 38, 38, 39, 41, 47, 48, 49, 51, 68, 73, 73, 79, 81, 97, 124, 132, 143, 157, 179, 185], "ζ = 1/3*": [21, 25, 25, 32, 33, 38, 42, 44, 45, 46, 49, 50, 68, 72, 72, 80, 83, 97, 124, 137, 138, 156, 182, 182], "ζ = 1/2": [19, 21, 28, 31, 37, 38, 39, 41, 47, 48, 48, 50, 68, 71, 74, 75, 85, 96, 125, 134, 140, 157, 177, 184]}, "(0, 0, ζ)": {"ζ = 0": [0, 0, 0, 30, 31, 31, 46, 48, 51, 51, 58, 58, 67, 67, 80, 81, 81, 96, 121, 121, 158, 158, 164, 194], "ζ = 3/8*": [8, 8, 14, 31, 31, 31, 46, 48, 50, 50, 58, 58, 68, 68, 76, 81, 81, 98, 121, 121, 158, 158, 164, 194], "ζ = 3/4*": [14, 14, 24, 31, 31, 35, 46, 48, 48, 50, 58, 58, 69, 69, 70, 81, 81, 99, 121, 121, 158, 158, 164, 194], "ζ = 9/8*": [19, 19, 27, 31, 31, 39, 45, 45, 46, 49, 58, 58, 69, 70, 70, 81, 81, 97, 121, 121, 159, 159, 165, 194], "ζ = 3/2": [21, 21, 27, 31, 31, 41, 44, 44, 46, 48, 58, 58, 70, 70, 70, 81, 81, 96, 121, 121, 159, 159, 165, 194]}}, "density_of_states": {"bin_width_cm-1": 10, "percent_of_modes": [0, 3, 12, 12, 17, 6, 4, 11, 5, 4, 0, 0, 6, 2, 3, 5, 1, 3, 4, 1]}, "mean_frequency_cm-1": 77, "mean_frequency_by_element_cm-1": {"Cs": 47, "Rb": 75, "Au": 60, "Sb": 118}, "debye_temperature_of_the_mean_frequency_K": 147, "widest_gap_cm-1": 22, "branch_groups": [{"branches": 12, "range_cm-1": [0, 58], "kinetic_energy_percent": {"Au": 59, "Cs": 23, "Sb": 12}}, {"branches": 5, "range_cm-1": [66, 85], "kinetic_energy_percent": {"Rb": 85}}, {"branches": 1, "range_cm-1": [96, 99], "kinetic_energy_percent": {"Rb": 95}}, {"branches": 6, "range_cm-1": [121, 194], "kinetic_energy_percent": {"Sb": 72, "Au": 26}}], "zero_point_energy_meV_per_atom": 14.2, "vibrational_free_energy_meV_per_atom": {"50 K": 11, "100 K": -1, "200 K": -41, "298 K": -92, "600 K": -295, "1000 K": -624}, "vibrational_entropy_J_per_K_mol_atoms": {"50 K": 15.7, "100 K": 29.4, "200 K": 45.5, "298 K": 55.2, "600 K": 72.5, "1000 K": 85.2}, "isochoric_heat_capacity_J_per_K_mol_atoms": {"50 K": 17.0, "100 K": 22.0, "200 K": 24.1, "298 K": 24.5, "600 K": 24.8, "1000 K": 24.9}, "isochoric_specific_heat_at_298_K_J_per_g_K": 0.173, "mean_on_site_force_constant_N_per_m": {"Cs": 18, "Rb": 30, "Au": 72, "Sb": 121}, "rms_displacement_along_one_axis_at_298_K_Å": {"Cs": 0.179, "Rb": 0.158, "Au": 0.184, "Sb": 0.147}, "rms_displacement_along_one_axis_at_0_K_Å": {"Cs": 0.054, "Rb": 0.054, "Au": 0.048, "Sb": 0.043}, "rms_displacement_by_axis_at_298_K_Å": {"Cs": {"c": 0.201, "perpendicular to c": 0.168}, "Rb": {"c": 0.144, "perpendicular to c": 0.165}, "Au": {"c": 0.17, "perpendicular to c": 0.191}, "Sb": {"c": 0.132, "perpendicular to c": 0.155}}}, "structure": {"cell": {"a": 6.475, "c": 21.87}, "sites": [["Cs", "3a", 0, 0, 0], ["Rb", "6c", 0, 0, 0.4196], ["Au", "9d", 0.5, 0, 0.5], ["Sb", "6c", 0, 0, 0.2534]], "relaxed_in": "r²SCAN+rVV10", "starting_structure": "a calculated one from the Open Quantum Materials Database"}, "ground_state": {"method": "r²SCAN+rVV10", "program": "dft", "energy_above_hull_meV_per_atom": 0, "magnetic_order": "none"}, "notes_on_the_results": {"notes": ["The zone's boundary is listed only where a wave doubles the cell. The softest mode there has 71% of its kinetic energy on Au and 21% on Sb, and moves the atoms mostly perpendicular to c. Au moves furthest."]}, "run_times": {"this_property": ["r²SCAN+rVV10 single point (8 atoms, 128 k-points): 15 s on 4 vCPUs (Intel Xeon).", "r²SCAN+rVV10 single point, 31 runs: from 11 s (8 atoms, 128 k-points) to 54 s (16 atoms, 64 k-points) on 16 vCPUs, summing to 17 min.", "r²SCAN DFPT permittivity and Born charges with their ground state (8 atoms, 108 k-points, 256-point k-mesh for the density and further k-points of its own for the field's response): 1.8 min on 16 vCPUs (Intel Xeon).", "phonopy, phonon spectrum and thermal properties from given force constants (8 atoms): 2 s on 4 vCPUs (AMD EPYC).", "phonopy, phonon density of states from given force constants (8 atoms): 2 s on 4 vCPUs (AMD EPYC).", "phonopy, phonon dispersion from given force constants (8 atoms): 3 s on 4 vCPUs (AMD EPYC).", "Together these used 5.0 vCPU-hours."]}}